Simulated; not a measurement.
{"formula": "ScVP", "space_group": "P4/nmm", "property": "Bader charges", "method": {"name": "r²SCAN, with Bader's analysis of the density", "program": "our DFT code", "known_error": "In our tests on over 100 crystals, our DFT code's and VASP's mean charges of an element differed by 0.01 e in the median, and by about 0.3 e at most, in perchlorates, where our DFT code's match a calculation with all the electrons."}, "notes": ["A Bader charge is not an oxidation state: in a salt it's usually smaller, and in an alloy it also counts how the atoms share the space.", "Our own script averages the atoms' charges, and gives any maximum of the density on a bond between two like atoms of a non-metal or metalloid to those atoms.", "Electrons between the atoms, as in an electride, count as an atom's unless the density has a maximum there."], "caution": "The crystal's structure or ground state is in some doubt; see the notes after the results.", "values": {"mean_charges_e": {"Sc": 1.41, "V": 0.64, "P": -2.05}, "mean_basin_volumes_Å3": {"Sc": 11.5, "V": 11.6, "P": 22.8}}, "structure": {"origin_choice": 2, "cell": {"a": 3.618, "c": 6.997}, "sites": [["Sc", "2c", 0.25, 0.25, 0.3585], ["V", "2a", 0.75, 0.25, 0], ["P", "2c", 0.25, 0.25, 0.7558]], "relaxed_in": "r²SCAN", "starting_structure": "a calculated one from the Alexandria database"}, "ground_state": {"method": "r²SCAN", "program": "our DFT code", "energy_above_hull_meV_per_atom": 0, "magnetic_order": "none"}, "notes_on_the_results": {"notes": ["The remaining notes are on the crystal's structure and ground state.", "Learned potentials relaxed some other structures of this formula and put them higher, and DFT didn't calculate them, so one may still be lower."]}, "run_times": {"this_property": ["Our DFT code, r²SCAN single point with Bader charges (6 atoms, 968 k-points): 13 s on 4 vCPUs (AMD EPYC)."]}}